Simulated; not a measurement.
{"formula": "Cu3GeO4", "space_group": "Pmn2_1", "property": "magnetic moments under pressure", "method": {"name": "r²SCAN, from cells of slightly less and more volume with the shape and atoms relaxed, at 0 K", "program": "dft", "known_error": "In our tests of r²SCAN on three strongly magnetic metals, the net moment's fall with pressure was within 12% of the measured one in two of them, but three times too small in YFe₂, and in 29 crystals whose d ln m/d ln V was 1 or more, another meta-GGA found no magnetic order in half, and typically differed by a factor of two in the rest."}, "notes": ["The remaining notes are on the crystal's structure and ground state.", "r²SCAN binds monovalent Cu in oxides too weakly against divalent Cu and the metal, by about 0.1 eV for each Cu atom in our test against measurement. So it makes Cu₂O unstable against CuO and Cu, though the real one is stable.", "Without a U, r²SCAN can turn an insulating oxide or halide with moments into a metal.", "r²SCAN can give a metal moments that are too large, or that the real one lacks, and can choose the wrong order."], "caution": "The crystal's structure or ground state is in some doubt; see the notes after the results.", "values": {"log_moment_slope_with_log_volume": 0.06, "hydrostatic_bulk_modulus_GPa": 85.6}, "structure": {"cell": {"a": 6.423, "b": 5.471, "c": 5.244}, "sites": [["Cu", "2a", 0, 0.2342, 0], ["Cu", "4b", 0.2159, 0.6329, 0.0065], ["Ge", "2a", 0, 0.8781, 0.4553], ["O", "2a", 0, 0.1817, 0.5607], ["O", "2a", 0, 0.8695, 0.113], ["O", "4b", 0.2136, 0.709, 0.5709]], "relaxed_in": "r²SCAN", "starting_structure": "a calculated one from the Alexandria database"}, "ground_state": {"method": "r²SCAN", "program": "dft", "energy_above_hull_meV_per_atom": 117, "magnetic_order": "ferromagnetic", "kind_of_order_is_decided_in_this_method": false}, "notes_on_the_results": {"notes": ["With 2% less and more volume (steps of 0.02 in ln V), and the shape and atoms relaxed, in the same magnetic order, the pressure changes by +1.98 and −1.45 GPa, which is a bulk modulus of 85.6 GPa. Each 1% of volume changes a by 0.11%, b by 0.18% and c by 0.71%.", "The integral of the spin density's size, which is 0.15 μB per atom, changes by −0.17% when squeezed and by +0.08% when stretched, so d ln m/d ln V is 0.06. The net moment doesn't change.", "The remaining notes are on the crystal's structure and ground state.", "The magnetic order is undecided, since the lowest states are too close to rank with confidence."]}, "run_times": {"this_property": ["r²SCAN relaxation in a fixed cell, 8 runs (16 atoms, 490 k-points, spin-polarised): from 49 s (2 steps) to 1.9 min (6 steps) on 16 vCPUs (AMD EPYC), summing to 11 min."]}}